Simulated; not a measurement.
{"material": "Ca(111) on B-ended ScB₂(0001) (aluminium diboride structure)", "family": "metal films on borides", "design": {"metal": "Ca(111)", "substrate": "ScB2(0001):B"}, "interface": "Ca(111) on B-ended ScB₂(0001) (aluminium diboride structure)", "metal_structure": "fcc", "model": "A clean film on a clean face, at 0 K. It is strained to a common cell with at least six of its atoms to a layer, and never to a smaller one or a multiple of that, even where the two lattices match, so it usually meets the face at many different sites. The work of adhesion is the work to part them, or twice the metal's surface energy if that is less. The contact angle follows from it by the Young–Dupré equation.", "method": "r²SCAN+rVV10 with PAW at 450 eV, in the DFT code. The learned potential PET-MAD searched for the face's reconstruction and the film's placing, and DFT relaxed the lowest that it found, with the ceramic's lower half held and the film's outer layers rigid. There is no dipole correction. The metal's surface energy is for the film's own strain, by r²SCAN+rVV10, with its own PAW datasets and a smooth cutoff centred on 300 eV. The crystal was strained in the plane as the film is, and its planes' spacing was relaxed. A slab of eight such planes, with one cell in the plane and so no room to reconstruct, was relaxed, and counted from that crystal. With no strain that method gives 0.56 J/m², against 0.56 at 450 eV in the DFT code. Each material's crystal, the ceramic's surface energy and an insulator's band edges were calculated once beforehand, and aren't among this design's timed runs. The crystals and edges are from the DFT code, and a surface energy whose method isn't given above is from the DFT code.", "check_against_measurements": {"summary": "The work of adhesion was compared with published wetting, mostly read at second hand (Samsonov 1973, Passerone 2006 and 2007, and others). Nearly all is of liquid drops, whose works were divided by 0.78, the median ratio of the liquids' measured tensions to the calculated surface energies. On 18 pairs, changes were 1.21 J/m² off, against 1.36 for predicting none. All 18 were calculated to wet fully, though 13 were measured at over 90°, perhaps on oxidised faces. Each value is then twice the metal's surface energy, whatever the substrate. With one disputed pair, Cu on TiB₂, the method is no better than predicting no change. The height is unchecked. Those pairs are all on TiB₂, ZrB₂ and HfB₂, so the other borides are unchecked, as are films of Sb, Bi and compounds.", "properties": {"work of adhesion": {"bar": "missed, with an error in a change of 1.21 J/m² where at most 0.45 was allowed, and 55% of signs right where 80% were needed", "least_change_taken_as_resolved": "1.3 J/m²"}}}, "warnings": ["This face's ending names its highest atoms, or an ionic crystal's highest cation, which needn't make up its whole outer plane."], "caution": "Some of these results are doubtful; see the notes after them.", "work_of_adhesion_J_per_m2": 1.01, "work_to_part_J_per_m2": 3.45, "work_to_part_before_sides_relax_J_per_m2": 3.87, "work_to_part_by_PET_MAD_J_per_m2": 3.24, "given_back_as_sides_relax_J_per_m2": {"film": 0.26, "ceramic": 0.15}, "contact_angle_degrees": 0, "metal_surface_energy_J_per_m2": 0.51, "ceramic_surface_energy_mean_of_both_faces_J_per_m2": 3.67, "first_layer_above_highest_ceramic_atom_angstrom": 1.91, "first_layer_to_nearest_ceramic_atom": {"Ca–B": {"least_angstrom": 2.54, "mean_angstrom": 2.57, "film_atoms": 7, "film_atoms_near_the_least": 7, "near_means_within_angstrom": 0.35}, "Ca–Sc": {"least_angstrom": 3.72, "mean_angstrom": 3.77, "film_atoms": 7, "film_atoms_near_the_least": 7, "near_means_within_angstrom": 0.35}}, "in_the_top_angstrom_of_a_cell_of_the_bare_face": "2 B", "area_angstrom2": 102.4, "film_principal_strains": [0.0477, 0.0477], "angle_as_laid_between_film_shortest_in_plane_bond_and_face_shortest_repeat_degrees": 10.9, "k_mesh": [3, 3, 1], "crystals": ["ScB₂ is indexed in P6/mmm, with a = 3.139 Å, c = 3.518 Å, as DFT relaxed it. It started from the Crystallography Open Database's entry 1510831, which PET-MAD relaxed first."], "structure_relaxed_by_PET_MAD": {"cell_angstrom": [[9.418, 5.438, 0.0], [-9.418, 5.438, 0.0], [0.0, 0.0, 31.653]], "elements": ["B", "B", "B", "B", "B", "B", "B", "B", "B", "B", "B", "B", "B", "B", "B", "B", "B", "B", "B", "B", "B", "B", "B", "B", "Sc", "Sc", "Sc", "Sc", "Sc", "Sc", "Sc", "Sc", "Sc", "Sc", "Sc", "Sc", "B", "B", "B", "B", "B", "B", "B", "B", "B", "B", "B", "B", "B", "B", "B", "B", "B", "B", "B", "B", "B", "B", "B", "B", "Sc", "Sc", "Sc", "Sc", "Sc", "Sc", "Sc", "Sc", "Sc", "Sc", "Sc", "Sc", "B", "B", "B", "B", "B", "B", "B", "B", "B", "B", "B", "B", "B", "B", "B", "B", "B", "B", "B", "B", "B", "B", "B", "B", "Sc", "Sc", "Sc", "Sc", "Sc", "Sc", "Sc", "Sc", "Sc", "Sc", "Sc", "Sc", "Ca", "Ca", "Ca", "Ca", "Ca", "Ca", "Ca", "Ca", "Ca", "Ca", "Ca", "Ca", "Ca", "Ca", "Ca", "Ca", "Ca", "Ca", "Ca", "Ca", "Ca", "Ca", "Ca", "Ca", "Ca", "Ca", "Ca", "Ca"], "positions_angstrom": [[3.166, 9.077, 14.204], [4.733, 6.356, 14.207], [-3.166, 3.614, 14.317], [-1.608, 6.37, 14.438], [7.848, 6.319, 14.21], [-0.002, 3.58, 14.439], [1.612, 6.364, 14.438], [0.003, 9.092, 14.314], [1.57, 0.878, 14.207], [3.165, 3.609, 14.316], [-4.734, 6.36, 14.208], [6.257, 3.639, 14.209], [-4.73, 4.522, 14.216], [-3.164, 1.799, 14.205], [-1.61, 4.511, 14.438], [0.001, 7.298, 14.436], [-0.006, 1.782, 14.311], [1.607, 4.509, 14.437], [3.168, 7.264, 14.31], [-7.848, 4.558, 14.212], [3.159, 1.802, 14.214], [4.733, 4.52, 14.205], [-3.164, 7.272, 14.312], [7.847, 4.562, 14.205], [-6.278, 5.439, 12.525], [-4.708, 2.721, 12.529], [-3.121, 5.442, 12.589], [-1.559, 8.143, 12.59], [-1.562, 2.738, 12.59], [0.0, 5.44, 12.675], [1.562, 8.141, 12.589], [-0.0, 0.001, 12.529], [1.558, 2.735, 12.589], [3.12, 5.437, 12.589], [4.708, 2.72, 12.529], [6.279, 5.438, 12.521], [-6.28, 3.618, 10.753], [4.705, 6.342, 10.753], [-3.132, 3.627, 10.761], [-1.561, 6.338, 10.782], [-1.566, 0.911, 10.752], [0.001, 3.631, 10.781], [1.565, 6.337, 10.782], [0.002, 9.054, 10.761], [1.568, 0.91, 10.753], [3.134, 3.626, 10.761], [-4.702, 6.342, 10.754], [6.284, 3.618, 10.753], [-4.702, 4.531, 10.754], [-3.135, 1.816, 10.753], [-1.562, 4.534, 10.782], [0.001, 7.24, 10.782], [-0.0, 1.818, 10.761], [1.563, 4.533, 10.782], [3.134, 7.245, 10.761], [-7.85, 4.525, 10.754], [3.136, 1.816, 10.754], [4.703, 4.53, 10.753], [-3.132, 7.246, 10.761], [7.852, 4.525, 10.753], [-6.279, 5.438, 9.002], [-4.709, 2.719, 9.002], [-3.139, 5.438, 9.002], [-1.57, 8.156, 9.002], [-1.57, 2.719, 9.002], [-0.0, 5.438, 9.002], [1.57, 8.156, 9.002], [0.0, 0.0, 9.002], [1.57, 2.719, 9.002], [3.139, 5.438, 9.002], [4.709, 2.719, 9.002], [6.279, 5.438, 9.002], [-6.278, 3.625, 7.219], [4.709, 6.344, 7.219], [-3.139, 3.625, 7.219], [-1.569, 6.344, 7.219], [-1.569, 0.907, 7.219], [0.0, 3.625, 7.219], [1.57, 6.344, 7.219], [0.0, 9.063, 7.219], [1.57, 0.907, 7.219], [3.14, 3.625, 7.219], [-4.709, 6.344, 7.219], [6.279, 3.625, 7.219], [-4.71, 4.531, 7.218], [6.278, 7.25, 7.218], [-1.57, 4.531, 7.218], [-0.001, 7.25, 7.218], [-0.001, 1.812, 7.218], [1.569, 4.531, 7.218], [3.139, 7.25, 7.218], [1.569, 9.969, 7.218], [3.139, 1.812, 7.218], [4.708, 4.531, 7.218], [-3.14, 7.25, 7.218], [7.848, 4.531, 7.218], [-6.279, 5.437, 5.5], [4.709, 8.156, 5.5], [-3.139, 5.437, 5.5], [-1.57, 8.156, 5.5], [-1.57, 2.718, 5.5], [0.0, 5.437, 5.5], [1.57, 8.156, 5.5], [-0.0, 10.875, 5.5], [1.57, 2.718, 5.5], [3.139, 5.437, 5.5], [-4.709, 8.156, 5.5], [6.279, 5.437, 5.5], [-0.004, 5.448, 16.406], [-1.886, 2.242, 16.327], [3.706, 5.417, 16.323], [-3.658, 5.496, 16.313], [1.876, 8.594, 16.309], [-7.638, 7.692, 16.303], [-1.831, 8.676, 16.327], [2.182, 6.264, 19.814], [-0.441, 3.179, 19.815], [6.268, 5.473, 19.748], [-1.805, 6.978, 19.822], [-4.539, 3.809, 19.728], [-5.729, 7.817, 19.724], [0.812, 10.224, 19.721], [4.467, 7.026, 22.95], [1.776, 3.919, 22.95], [-0.915, 0.812, 22.95], [0.431, 7.803, 22.95], [-2.26, 4.696, 22.95], [-3.606, 8.58, 22.95], [-6.297, 5.473, 22.95], [-0.018, 5.473, 26.153], [-2.709, 2.366, 26.153], [4.019, 4.696, 26.153], [-4.054, 6.25, 26.153], [2.673, 8.58, 26.153], [-8.091, 7.026, 26.153], [-1.363, 9.357, 26.153]]}, "structure_relaxed_by_DFT": {"cell_angstrom": [[9.418, 5.438, 0.0], [-9.418, 5.438, 0.0], [0.0, 0.0, 31.653]], "elements": ["B", "B", "B", "B", "B", "B", "B", "B", "B", "B", "B", "B", "B", "B", "B", "B", "B", "B", "B", "B", "B", "B", "B", "B", "Sc", "Sc", "Sc", "Sc", "Sc", "Sc", "Sc", "Sc", "Sc", "Sc", "Sc", "Sc", "B", "B", "B", "B", "B", "B", "B", "B", "B", "B", "B", "B", "B", "B", "B", "B", "B", "B", "B", "B", "B", "B", "B", "B", "Sc", "Sc", "Sc", "Sc", "Sc", "Sc", "Sc", "Sc", "Sc", "Sc", "Sc", "Sc", "B", "B", "B", "B", "B", "B", "B", "B", "B", "B", "B", "B", "B", "B", "B", "B", "B", "B", "B", "B", "B", "B", "B", "B", "Sc", "Sc", "Sc", "Sc", "Sc", "Sc", "Sc", "Sc", "Sc", "Sc", "Sc", "Sc", "Ca", "Ca", "Ca", "Ca", "Ca", "Ca", "Ca", "Ca", "Ca", "Ca", "Ca", "Ca", "Ca", "Ca", "Ca", "Ca", "Ca", "Ca", "Ca", "Ca", "Ca", "Ca", "Ca", "Ca", "Ca", "Ca", "Ca", "Ca"], "positions_angstrom": [[3.152, 9.079, 14.142], [4.728, 6.343, 14.146], [-3.167, 3.615, 14.244], [-1.608, 6.369, 14.39], [7.836, 6.324, 14.145], [-0.006, 3.58, 14.391], [1.608, 6.362, 14.39], [0.003, 9.088, 14.243], [1.575, 0.883, 14.143], [3.158, 3.606, 14.245], [-4.733, 6.346, 14.142], [6.266, 3.641, 14.144], [-4.731, 4.529, 14.153], [-3.156, 1.793, 14.139], [-1.612, 4.511, 14.389], [0.0, 7.294, 14.388], [-0.009, 1.784, 14.24], [1.605, 4.506, 14.389], [3.164, 7.258, 14.24], [-7.842, 4.548, 14.152], [3.148, 1.794, 14.154], [4.73, 4.526, 14.14], [-3.162, 7.269, 14.239], [7.838, 4.552, 14.137], [-6.281, 5.436, 12.494], [-4.711, 2.718, 12.512], [-3.119, 5.439, 12.554], [-1.557, 8.137, 12.553], [-1.563, 2.739, 12.554], [-0.002, 5.436, 12.652], [1.559, 8.134, 12.554], [-0.001, -0.001, 12.511], [1.554, 2.736, 12.555], [3.114, 5.433, 12.554], [4.706, 2.717, 12.512], [6.276, 5.436, 12.489], [-6.282, 3.62, 10.744], [4.702, 6.343, 10.742], [-3.136, 3.629, 10.748], [-1.564, 6.34, 10.771], [-1.568, 0.911, 10.742], [-0.002, 3.632, 10.771], [1.562, 6.34, 10.77], [-0.0, 9.056, 10.747], [1.566, 0.91, 10.744], [3.132, 3.627, 10.748], [-4.705, 6.344, 10.744], [6.28, 3.62, 10.742], [-4.705, 4.531, 10.743], [-3.138, 1.817, 10.743], [-1.564, 4.535, 10.77], [-0.0, 7.242, 10.77], [-0.001, 1.818, 10.748], [1.562, 4.534, 10.77], [3.134, 7.246, 10.747], [-7.852, 4.526, 10.742], [3.136, 1.816, 10.743], [4.703, 4.53, 10.743], [-3.135, 7.247, 10.747], [7.85, 4.526, 10.743], [-6.279, 5.438, 9.002], [-4.709, 2.719, 9.002], [-3.139, 5.438, 9.002], [-1.57, 8.156, 9.002], [-1.57, 2.719, 9.002], [0.0, 5.438, 9.002], [1.57, 8.156, 9.002], [0.0, 0.0, 9.002], [1.57, 2.719, 9.002], [3.139, 5.438, 9.002], [4.709, 2.719, 9.002], [6.279, 5.438, 9.002], [-6.278, 3.625, 7.219], [4.709, 6.344, 7.219], [-3.139, 3.625, 7.219], [-1.569, 6.344, 7.219], [-1.569, 0.907, 7.219], [0.0, 3.625, 7.219], [1.57, 6.344, 7.219], [0.0, 9.063, 7.219], [1.57, 0.907, 7.219], [3.14, 3.625, 7.219], [-4.709, 6.344, 7.219], [6.279, 3.625, 7.219], [-4.71, 4.531, 7.218], [6.278, 7.25, 7.218], [-1.57, 4.531, 7.218], [-0.001, 7.25, 7.218], [-0.001, 1.812, 7.218], [1.569, 4.531, 7.218], [3.139, 7.25, 7.218], [1.569, 9.969, 7.218], [3.139, 1.812, 7.218], [4.708, 4.531, 7.218], [-3.14, 7.25, 7.218], [7.848, 4.531, 7.218], [-6.279, 5.437, 5.5], [4.709, 8.156, 5.5], [-3.139, 5.437, 5.5], [-1.57, 8.156, 5.5], [-1.57, 2.718, 5.5], [0.0, 5.437, 5.5], [1.57, 8.156, 5.5], [0.0, 10.875, 5.5], [1.57, 2.718, 5.5], [3.139, 5.437, 5.5], [-4.709, 8.156, 5.5], [6.279, 5.437, 5.5], [-0.002, 5.44, 16.368], [-1.89, 2.253, 16.299], [3.698, 5.396, 16.299], [-3.659, 5.499, 16.29], [1.882, 8.582, 16.29], [-7.643, 7.678, 16.29], [-1.816, 8.669, 16.299], [2.171, 6.257, 19.779], [-0.422, 3.176, 19.78], [6.265, 5.465, 19.735], [-1.795, 6.958, 19.784], [-4.532, 3.815, 19.71], [-5.743, 7.816, 19.707], [0.813, 10.204, 19.702], [4.469, 7.025, 22.904], [1.778, 3.917, 22.904], [-0.913, 0.81, 22.904], [0.432, 7.802, 22.904], [-2.258, 4.694, 22.904], [-3.604, 8.578, 22.904], [-6.295, 5.471, 22.904], [-0.016, 5.471, 26.108], [-2.707, 2.364, 26.108], [4.02, 4.694, 26.108], [-4.052, 6.248, 26.108], [2.675, 8.578, 26.108], [-8.089, 7.025, 26.108], [-1.362, 9.355, 26.108]]}, "work_of_adhesion_is_capped": "The calculated work to part is larger than the metal's own work of cohesion, so the work of adhesion is the latter. The work to part is the interface's, and a margin of under about 0.1 J/m² doesn't settle which would break first.", "notes_on_the_results": {"warnings": ["The first layer's atoms have moved sideways against one another by 0.7 Å in rms, so that layer has turned or rearranged under the rest of the film, and the results are for that structure. In PET-MAD this placing takes 3.24 J/m² to part, against a median of 3.24 for all 16.", "The ceramic's top, from which the height is taken, is at its highest B, and 0.24 Å above the bare face's. Of the atoms in its outer 1 Å, 6 of 24 B have risen by 0.24 Å. The rest have kept their heights within 0.1 Å.", "To fit the cell, the film's area is enlarged by over 5%. The metal's surface energy is that strained film's. The comparison with measurements used unstrained ones, so it doesn't test this one.", "The work to part, the contact angle and any cap on the work of adhesion are the strained film's too. A thick film or a drop would shed the strain, and its values would need a less strained cell."]}, "run_times": ["search of a film's placings with PET-MAD (136 atoms): 99 s on 16 vCPUs (Intel Xeon).", "r²SCAN+rVV10 relaxation of a slab, 5 runs (28 to 136 atoms): 29 to 664 s each on 16 vCPUs (AMD EPYC).", "r²SCAN+rVV10 relaxation of a metal's crystal and slab, 2 runs (8 atoms): 15 to 35 s each on 16 vCPUs (AMD EPYC)."]}